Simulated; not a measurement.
{"formula": "SeOF", "space_group": "P1", "property": "one free layer's structure and bands, and the energy to peel it off the crystal", "method": {"name": "r²SCAN+rVV10", "program": "dft", "known_error": "In our tests its exfoliation energies lay within the wide scatter of measurements for three crystals and 35% under the one measurement for a fourth, the gaps of 11 monolayers were on average a fifth narrower than tunnelling spectra give on a substrate (which itself narrows them), and the ionisation energies of three dichalcogenides were within 0.15 eV of the usual values on a substrate, so that with the narrow gaps their affinities came out 0.4 to 0.6 eV too large, while wide-gap BN's ionisation energy was 1.5 eV too small."}, "notes": ["A layer's two faces differ, and the crystal's layers all point one way, so the free layer's energy includes that of the field across it, which the crystal lacks.", "The layer is polar, so its ionisation energies and affinities are for its lower face and then its upper one, by the heights in its structure.", "The layer's values leave out spin–orbit coupling.", "The shortest contact between the crystal's layers is O–F.", "The layer was relaxed with about 14 Å of vacuum between its images, keeping its symmetry, and wasn't tested for distortions or unstable vibrations. Its cell is converged to about 0.3% by its stress, with any steps made between relaxations in fixed cells.", "The space group and the ground state are the bulk crystal's, as are the sizes of the errors in the later notes, though their warnings about the method hold for the layer too.", "The remaining notes are on the crystal's structure and ground state.", "The gap in r²SCAN+rVV10 is typically 20 to 30% too narrow, by our tests."], "caution": "Some of these results are doubtful; see the notes after them.", "structure": {"free_layer": {"layer_group_in_its_standard_setting": "cm11", "cell": {"a": 4.298, "b": 4.298, "gamma": 96.43}, "columns": ["element", "x", "y", "height_Å"], "atoms": [["Se", 0.9927, 0.0073, -0.491], ["Se", 0.2587, 0.7413, 1.398], ["O", 0.1699, 0.3634, 1.025], ["O", 0.6366, 0.8301, 1.025], ["F", 0.3445, 0.0909, -1.398], ["F", 0.9091, 0.6555, -1.398]], "relaxed_in": "r²SCAN+rVV10"}, "bulk_crystal": {"cell": {"a": 4.259, "b": 4.373, "c": 5.286, "alpha": 80.05, "beta": 81.7, "gamma": 80.07}, "sites": [["Se", "1a", 0, 0, 0], ["Se", "1a", 0.342, 0.3206, 0.6461], ["O", "1a", 0.3016, 0.6454, 0.7771], ["O", "1a", 0.7163, 0.1405, 0.6909], ["F", "1a", 0.3125, 0.9341, 0.2132], ["F", "1a", 0.8281, 0.344, 0.1353]], "relaxed_in": "r²SCAN+rVV10", "starting_structure": "a calculated one from the Alexandria database"}}, "values": {"exfoliation_energy_meV_per_Å2": 17.1, "exfoliation_energy_meV_per_atom": 52, "exfoliation_energy_without_relaxing_the_layer_meV_per_Å2": 22.1, "layer_band_gap_eV": 2.49, "layer_gap_is_direct": true, "layer_valence_top_at": "Γ", "layer_conduction_bottom_at": "Γ", "layer_ionisation_energy_eV": [7.44, 5.96], "layer_electron_affinity_eV": [4.95, 3.47], "layer_step_in_vacuum_level_eV": 1.48, "layer_magnetic_order": "none", "layer_thickness_between_outermost_nuclei_Å": 2.8, "layer_strain_when_freed_percent": {"least": -3.3, "greatest": 3.5}, "layer_spacing_in_the_crystal_Å": 5.17, "shortest_contact_between_layers_Å": 2.91}, "ground_state": {"method": "r²SCAN+rVV10", "program": "dft", "energy_above_hull_meV_per_atom": 144, "magnetic_order": "none"}, "notes_on_the_results": {"notes": ["Where the edges lie is less sure than the gap, since other valleys may come close.", "The layer's gap in HSE06 isn't given, since that is set up only for a layer with a gap of its own whose two faces' vacuum levels differ by under 0.5 eV.", "The remaining notes are on the crystal's structure and ground state.", "The crystal's relaxation moved far from the starting structure."]}, "run_times": {"this_property": ["r²SCAN+rVV10 single point, 8 runs (6 atoms): from 10 s to 23 s (both of those: 6×6×6 k-mesh) on 4 vCPUs, summing to 2.0 min.", "r²SCAN+rVV10 relaxation in a fixed cell, 7 runs (6 atoms, 36 k-points, cell with vacuum): from 5 s (5 steps) to 24 s (12 steps) on 16 vCPUs, summing to 77 s.", "r²SCAN+rVV10 single point with band energies (6 atoms, 36 k-points, bands at 74 k-points, cell with vacuum): 14 s on 16 vCPUs (Intel Xeon).", "r²SCAN+rVV10 single point with band energies (6 atoms, 36 k-points, bands at 10 k-points, cell with vacuum): 7 s on 4 vCPUs (AMD EPYC).", "Together these used 33 vCPU-minutes."]}}